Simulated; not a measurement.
{"formula": "Y5CuIn4", "space_group": "P4/mmm", "property": "Bader charges", "method": {"name": "r²SCAN, with Bader's analysis of the density", "program": "our DFT code", "known_error": "In our tests on over 100 crystals, our DFT code's and VASP's mean charges of an element differed by 0.01 e in the median, and by about 0.3 e at most, in perchlorates, where our DFT code's match a calculation with all the electrons."}, "notes": ["Sites are numbered by element in the order of the structure's list, and are given only where an element's atoms differ by 0.05 e or more.", "A Bader charge is not an oxidation state: in a salt it's usually smaller, and in an alloy it also counts how the atoms share the space.", "Our own script averages the atoms' charges, and gives any maximum of the density on a bond between two like atoms of a non-metal or metalloid to those atoms.", "Electrons between the atoms, as in an electride, count as an atom's unless the density has a maximum there."], "caution": "The crystal's structure or ground state is in some doubt; see the notes after the results.", "structure": {"cell": {"a": 3.522, "c": 20.414}, "sites": [["Y", "1a", 0, 0, 0], ["Y", "2g", 0, 0, 0.2092], ["Y", "2g", 0, 0, 0.4175], ["Cu", "1d", 0.5, 0.5, 0.5], ["In", "2h", 0.5, 0.5, 0.1049], ["In", "2h", 0.5, 0.5, 0.3141]], "relaxed_in": "r²SCAN", "starting_structure": "a calculated one from the Alexandria database"}, "values": {"mean_charges_e": {"Y": 1.42, "Cu": -1.56, "In": -1.39}, "charges_of_unlike_sites_e": {"Y1": 1.38, "Y2": 1.38, "Y3": 1.48}, "mean_basin_volumes_Å3": {"Y": 18.2, "Cu": 25.4, "In": 34.2}}, "ground_state": {"method": "r²SCAN", "program": "our DFT code", "energy_above_hull_meV_per_atom": 34, "magnetic_order": "antiferromagnetic", "kind_of_order_is_decided_in_this_method": false}, "notes_on_the_results": {"notes": ["The remaining notes are on the crystal's structure and ground state.", "The magnetic order is undecided, since the lowest states are too close to rank with confidence. DFT often gives a metal weak moments that the real one lacks, so this one's may not be real."]}, "run_times": {"this_property": ["Our DFT code, r²SCAN single point with Bader charges (20 atoms, 196 k-points, spin-polarised): 1.9 min on 16 vCPUs (AMD EPYC)."]}}